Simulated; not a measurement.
{"formula": "RuP4", "space_group": "P2_1/c", "property": "phonon spectrum", "method": {"name": "harmonic phonons by finite displacements in r²SCAN", "program": "The DFT code for the forces and phonopy 4.13 for the interpolation, with our own scripts for the force constants and sums", "known_error": "In our tests of r²SCAN on insulators without moments, the highest optical frequency at Γ, without any longitudinal shift, was typically 1.3% from the measured one (91 crystals) and the entropy at 298 K 1.2% (62), with nine in ten within about 6 and 4%, but one soft polar mode was 30% too low."}, "notes": ["The force constants are from frozen waves at 8 distinct wavevectors, on a superlattice that is at least 9 Å across.", "The LO–TO splitting is from Born charges and ε∞ found by perturbation theory with r²SCAN.", "On a superlattice under 10 Å across the displacements may be off by 5% or more, since it has few of the long waves on which they rest.", "The sums over the modes are given whether or not the crystal survives to each temperature, and leave out anharmonicity and thermal expansion.", "An instability between the calculated wavevectors could be missed, as could a weak one to a uniform strain.", "The Debye temperature is that of a Debye spectrum with the same mean frequency, and can lie far from the usual one, which rests on the sound waves.", "The dispersion's lines are in the reciprocal axes of the conventional cell, and run from Γ up to the wave that doubles the primitive cell. A point with * is interpolated, which is least sure for the lowest branches, and can make a real mode imaginary. At ζ = 0 the longitudinal modes have their shift for that direction. On a superlattice under 10 Å across, a low mode with * can be off by half or more, as one was in our test of HfVGe.", "Wavevectors q are in the reciprocal axes of the conventional cell."], "caution": "The crystal's structure or ground state is in some doubt; see the notes after the results.", "structure": {"cell": {"a": 4.703, "b": 4.691, "c": 7.122, "beta": 99.49}, "sites": [["Ru", "2a", 0, 0, 0], ["P", "4e", 0.2151, 0.1911, 0.7485], ["P", "4e", 0.3797, 0.6493, 0.0888]], "relaxed_in": "r²SCAN", "starting_structure": "a calculated one from the Materials Project"}, "values": {"has_imaginary_modes": false, "highest_frequency_cm-1": 526, "optical_frequencies_at_gamma_cm-1": [166, 188, 195, 213, 232, 236, 239, 251, 264, 299, 299, 306, 308, 354, 356, 360, 382, 395, 443, 450, 482, 483, 484, 502, 509, 516, 523], "frequencies_at_zone_boundary_cm-1": {"q = (0, 0, 1/2)": [106, 106, 135, 135, 161, 161, 206, 206, 235, 235, 278, 278, 288, 288, 315, 315, 350, 350, 369, 369, 413, 413, 472, 472, 486, 486, 511, 511, 518, 518], "q = (1/2, 0, 0)": [131, 152, 177, 181, 187, 191, 213, 213, 232, 266, 268, 271, 271, 272, 305, 306, 351, 360, 362, 385, 398, 402, 459, 462, 484, 493, 505, 513, 521, 524], "q = (1/2, 1/2, 1/2)": [136, 136, 166, 166, 182, 182, 210, 210, 232, 232, 236, 236, 288, 288, 296, 296, 358, 358, 391, 391, 418, 418, 472, 472, 500, 500, 504, 504, 523, 523], "q = (0, 1/2, 1/2)": [145, 145, 175, 175, 193, 193, 219, 219, 223, 223, 284, 284, 295, 295, 298, 298, 349, 349, 374, 374, 393, 393, 460, 460, 485, 485, 511, 511, 525, 525], "q = (1/2, 0, 1/2)": [146, 146, 166, 166, 194, 194, 222, 222, 242, 242, 268, 268, 272, 272, 307, 307, 365, 365, 381, 381, 390, 390, 459, 459, 489, 489, 506, 506, 521, 521], "q = (0, 1/2, 0)": [146, 146, 170, 170, 196, 196, 219, 219, 246, 246, 267, 267, 276, 276, 308, 308, 351, 351, 377, 377, 391, 391, 455, 455, 489, 489, 509, 509, 525, 525], "q = (1/2, 1/2, 0)": [163, 163, 172, 172, 185, 185, 213, 213, 222, 222, 229, 229, 263, 263, 310, 310, 358, 358, 399, 399, 414, 414, 472, 472, 492, 492, 507, 507, 523, 523]}, "dispersion_cm-1": {"(ζ, 0, 0)": {"ζ = 0": [0, 0, 0, 166, 189, 195, 213, 231, 236, 248, 251, 264, 299, 299, 308, 331, 354, 356, 360, 382, 395, 443, 450, 482, 483, 485, 502, 509, 516, 523], "ζ = 1/4*": [87, 91, 129, 171, 191, 209, 212, 220, 227, 252, 254, 259, 293, 295, 302, 319, 352, 362, 362, 383, 391, 429, 455, 471, 484, 494, 497, 515, 516, 523], "ζ = 1/2": [131, 152, 177, 181, 187, 191, 213, 213, 232, 266, 268, 271, 271, 272, 305, 306, 351, 360, 362, 385, 398, 402, 459, 462, 484, 493, 505, 513, 521, 524]}, "(0, ζ, 0)": {"ζ = 0": [0, 0, 0, 173, 188, 195, 213, 232, 236, 239, 260, 264, 299, 299, 306, 308, 354, 360, 369, 382, 395, 443, 451, 482, 483, 484, 502, 509, 516, 523], "ζ = 1/4*": [84, 95, 122, 182, 193, 203, 221, 226, 233, 246, 255, 260, 287, 289, 301, 314, 352, 356, 367, 381, 396, 424, 449, 473, 484, 487, 506, 506, 522, 524], "ζ = 1/2": [146, 146, 170, 170, 196, 196, 219, 219, 246, 246, 267, 267, 276, 276, 308, 308, 351, 351, 377, 377, 391, 391, 455, 455, 489, 489, 509, 509, 525, 525]}, "(0, 0, ζ)": {"ζ = 0": [0, 0, 0, 166, 188, 195, 213, 231, 236, 239, 251, 278, 299, 299, 306, 308, 354, 356, 369, 382, 395, 443, 450, 482, 483, 487, 502, 509, 516, 523], "ζ = 1/4*": [62, 63, 90, 165, 167, 178, 216, 224, 230, 240, 265, 278, 287, 298, 308, 317, 352, 353, 368, 377, 400, 428, 462, 479, 484, 488, 505, 512, 515, 522], "ζ = 1/2": [106, 106, 135, 135, 161, 161, 206, 206, 235, 235, 278, 278, 288, 288, 315, 315, 350, 350, 369, 369, 413, 413, 472, 472, 486, 486, 511, 511, 518, 518]}}, "density_of_states": {"bin_width_cm-1": 40, "percent_of_modes": [0, 1, 2, 6, 11, 12, 11, 10, 5, 11, 4, 7, 15, 5]}, "mean_frequency_cm-1": 327, "mean_frequency_by_element_cm-1": {"Ru": 206, "P": 357}, "debye_temperature_of_the_mean_frequency_K": 627, "widest_gap_cm-1": 15, "branch_groups": [{"branches": 16, "range_cm-1": [0, 332], "kinetic_energy_percent": {"P": 65, "Ru": 35}}, {"branches": 6, "range_cm-1": [347, 443], "kinetic_energy_percent": {"P": 93}}, {"branches": 8, "range_cm-1": [449, 526], "kinetic_energy_percent": {"P": 99}}], "zero_point_energy_meV_per_atom": 60.7, "vibrational_free_energy_meV_per_atom": {"50 K": 61, "100 K": 60, "200 K": 52, "298 K": 37, "600 K": -47, "1000 K": -215}, "vibrational_entropy_J_per_K_mol_atoms": {"50 K": 0.5, "100 K": 3.2, "200 K": 11.2, "298 K": 18.5, "600 K": 34.0, "1000 K": 46.2}, "isochoric_heat_capacity_J_per_K_mol_atoms": {"50 K": 1.6, "100 K": 7.2, "200 K": 16.0, "298 K": 20.0, "600 K": 23.5, "1000 K": 24.4}, "isochoric_specific_heat_at_298_K_J_per_g_K": 0.446, "mean_on_site_force_constant_N_per_m": {"Ru": 285, "P": 259}, "rms_displacement_along_one_axis_at_298_K_Å": {"Ru": 0.052, "P": 0.06}, "rms_displacement_along_one_axis_at_0_K_Å": {"Ru": 0.03, "P": 0.042}, "rms_displacement_by_axis_at_298_K_Å": {"Ru": {"a": 0.053, "b": 0.053, "c": 0.05}, "P": {"a": 0.061, "b": 0.06, "c": 0.06}}}, "ground_state": {"method": "r²SCAN", "program": "dft", "energy_above_hull_meV_per_atom": 17, "magnetic_order": "none"}, "notes_on_the_results": {"notes": ["The optical frequencies at Γ are without the shift of the longitudinal modes, which takes none above the highest.", "The zone's boundary is listed only where a wave doubles the cell. The softest mode there has 56% of its kinetic energy on P and 44% on Ru.", "The remaining notes are on the crystal's structure and ground state.", "The crystal lies 17 meV per atom above another structure of this formula, a measured one (COD 1534314) in space group P-1.", "At its size, the gap in r²SCAN is typically 20 to 40% too narrow, by our tests, and can be under half the real one."]}, "run_times": {"this_property": ["r²SCAN single point (10 atoms, 384 k-points): 21 s on 4 vCPUs (AMD EPYC).", "r²SCAN single point, 77 runs: from 10 s (10 atoms, 384 k-points) to 40 s (20 atoms, 192 k-points) on 16 vCPUs, summing to 30 min.", "r²SCAN DFPT permittivity and Born charges with their ground state (10 atoms, 160 k-points, further k-points of its own for the field's response): 29 s on 16 vCPUs (AMD EPYC).", "phonopy, phonon spectrum and thermal properties from given force constants (10 atoms): 5 s on 4 vCPUs (AMD EPYC).", "phonopy, phonon density of states from given force constants (10 atoms): 2 s on 4 vCPUs (AMD EPYC).", "phonopy, phonon dispersion from given force constants (10 atoms): 2 s on 4 vCPUs (AMD EPYC).", "Together these used 8.3 vCPU-hours."]}}